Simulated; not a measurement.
{"material": "amorphous Si₇₆B₂₄ oxynitride with 76% N", "nominal_atomic_percent": {"B": 10.16, "N": 43.83, "O": 13.84, "Si": 32.17}, "how_its_cells_were_made": "The learned potential PET-MAD-S 1.6 cooled 6 melts of about 98 atoms (starting temperature 3700 to 4200 K) at 100 to 120 K/ps, with its pressure corrected to DFT's, to 45% of their starting temperature, and then to 300 K in a few ps. VASP, in r²SCAN+rVV10 without spin, then relaxed each glass's atoms and volume at 0 K. Springs kept the hot anions from pairing. So fast a quench leaves more disorder than a real glass has, and the composition may really crystallise or unmix.", "cell": "Number 2 of 6. One cell's values scatter about the glass's.", "atoms_in_the_cell": {"B": 10, "N": 42, "O": 14, "Si": 31}, "structure": {"method": "A learned potential's quench, last relaxed in r²SCAN+rVV10 by our DFT code.", "cubic_cell_side_angstrom": 10.132, "positions_angstrom": {"B": [[7.49, 9.4, 4.57], [9.85, 1.64, 0.49], [4.37, 0.72, 7.18], [0.17, 3.78, 5.86], [2.63, 4.06, 5.78], [3.13, 8.83, 7.92], [6.88, 8.2, 1.37], [4.1, 3.83, 7.8], [8.73, 4.42, 2.4], [1.33, 1.45, 2.24]], "N": [[8.99, 0.55, 0.88], [0.27, 6.9, 3.46], [1.37, 3.92, 5.1], [7.73, 4.29, 8.81], [5.02, 0.61, 8.56], [2.24, 2.39, 2.9], [5.85, 8.12, 2.31], [0.21, 0.34, 7.0], [4.37, 8.17, 8.3], [8.01, 0.04, 8.48], [0.79, 6.99, 0.73], [2.64, 8.07, 2.57], [8.68, 5.14, 0.97], [8.4, 9.85, 5.67], [3.16, 10.02, 7.1], [8.18, 5.33, 3.5], [6.65, 8.59, 10.06], [7.61, 7.68, 4.53], [4.71, 6.36, 3.55], [0.14, 3.92, 7.33], [5.4, 3.87, 7.13], [9.1, 2.45, 9.68], [9.2, 7.54, 9.2], [1.8, 8.76, 8.56], [4.79, 3.86, 2.15], [7.6, 5.45, 6.31], [3.64, 1.72, 0.72], [6.58, 2.16, 0.01], [5.96, 9.4, 4.66], [6.5, 3.47, 4.58], [2.33, 5.23, 2.59], [4.02, 3.2, 9.03], [1.26, 8.89, 4.94], [2.81, 4.19, 7.2], [8.41, 7.87, 1.79], [3.85, 4.2, 5.01], [7.67, 3.33, 2.06], [5.2, 1.66, 3.15], [9.78, 7.48, 6.16], [5.08, 7.0, 5.8], [4.76, 1.49, 5.95], [0.81, 0.16, 2.69]], "O": [[5.83, 6.08, 8.38], [8.2, 2.23, 7.15], [7.16, 7.9, 7.34], [0.95, 1.91, 0.97], [1.78, 1.53, 8.78], [1.36, 6.18, 8.32], [3.42, 0.01, 3.95], [9.14, 3.52, 5.2], [8.11, 9.93, 3.34], [2.4, 6.49, 5.32], [1.62, 3.94, 9.69], [4.08, 6.46, 1.02], [10.08, 3.88, 2.68], [4.12, 9.16, 0.62]], "Si": [[6.65, 4.86, 7.68], [0.87, 7.46, 9.19], [7.87, 8.52, 8.83], [0.98, 7.2, 5.02], [1.55, 6.74, 2.24], [5.07, 9.23, 9.45], [6.2, 3.09, 2.92], [2.07, 9.38, 3.54], [5.16, 3.18, 5.61], [3.87, 2.36, 2.27], [7.85, 1.12, 9.81], [4.88, 0.56, 4.44], [5.78, 7.69, 4.11], [9.26, 9.76, 2.26], [8.93, 3.3, 8.15], [7.8, 3.71, 0.36], [4.19, 7.96, 1.72], [7.84, 4.44, 4.91], [10.02, 9.24, 5.85], [2.55, 2.58, 9.78], [5.42, 7.28, 7.39], [1.64, 0.23, 7.86], [4.98, 1.96, 9.67], [3.97, 5.95, 5.02], [8.64, 0.69, 7.03], [8.11, 7.06, 6.12], [9.21, 6.7, 0.61], [8.66, 6.91, 3.32], [1.43, 3.9, 3.3], [4.05, 5.37, 2.27], [1.48, 4.58, 8.19]]}}, "density": {"method": "The volume that VASP's r²SCAN+rVV10 gave after the learned potential's quench.", "known_error": "It was 4% from the measured density (root mean square) in 45 oxide glasses and dense films.", "g_per_cm3": 2.86}, "thermal_conductivity": {"method": "Calculated by the harmonic theory of Allen and Feldman, in r²SCAN+rVV10 without spin, by our plane-wave PAW DFT code. That relaxed the cell's atoms again at its volume, to 0.003 eV/Å, and found its force constants by perturbation theory, at 500 eV and Γ. They were interpolated to 4×4×4 wavevectors, with the long-ranged forces of the Born charges. A mode's diffusivity sums its couplings to the others by the heat flux, and we gave that sum's delta function a Gaussian's standard deviation of 2 meV, which is four spacings of the lower half of the modes. The modes have Bose–Einstein statistics, and the structure is frozen at every temperature. Anharmonicity, the long free paths of sound waves, any electrons' heat and a film's interfaces are left out.", "known_error": "It usually reads low, and it failed its check on films. For about 55 bulk oxide glasses at room temperature, it gave a median 0.8 of the measured value, and 0.65 to 1.1 for eight in ten. About a quarter of those were measured as diffusivities, which we multiplied by our own heat capacities. For 19 oxide and nitride films the median was 0.8 too, but that range was 0.5 to 1.6, and it predicted the changes between one laboratory's films no better than assuming none. In–Zn and In–Ga–Zn oxides read 0.45 to 0.75, and no oxide of Hf or Zr could be checked. Other temperatures are nearly unchecked, and the cold values can be much lower still, as Si₃N₄'s was at 100 K.", "cautions": ["Some of these results are doubtful; see the notes after them."], "at_300_k_w_per_m_k": 1.3, "along_x_y_and_z_at_300_k_w_per_m_k": [1.52, 1.13, 1.26], "by_temperature_w_per_m_k": {"100 K": 0.466, "150 K": 0.761, "200 K": 0.993, "250 K": 1.17, "300 K": 1.3, "400 K": 1.49, "500 K": 1.6, "600 K": 1.68}, "notes_on_the_results": {"cautions": ["In this cell, halving or doubling the Gaussian changes the value at 100 K by 18%."]}}, "dielectric_response": {"method": "Perturbation theory in r²SCAN+rVV10 by our DFT code, on a shifted 2×2×2 mesh, with the ions' part from the harmonic modes at Γ. One soft mode can dominate that part in a cell.", "known_error": "These weren't themselves checked against measurements. In 356 oxide cells both constants were a median 2% above those of a method in VASP, whose static constant erred by about 25% against measured oxides. That one was 1.6 to 1.8 times too high for five of nine films with much La or Zr, and only 0.4 to 0.6 of the four highest measured constants, those of Nb₂O₅, SrTa₂O₆, LaLuO₃ and a bismuth borate.", "electronic_dielectric_constant": 3.66, "static_dielectric_constant": 7.22, "mean_born_charges_e": {"B": 2.17, "N": -2.3, "O": -1.96, "Si": 3.3}}, "run_times": ["r²SCAN+rVV10 relaxation, perturbation theory with a field and Allen–Feldman sums in our DFT code (97 atoms): 325 s on 16 vCPUs (AMD EPYC)."]}